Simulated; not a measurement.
{"formula": "RbNaSrCl4", "space_group": "P2_1/m", "property": "spin–orbit splittings at the band edges", "method": {"name": "r²SCAN with spin–orbit coupling", "program": "dft", "known_error": "In our tests on 11 semiconductors with no atom heavier than tellurium, r²SCAN's split-off energies were typically 5% under the measured ones (in Carrier and Wei, arXiv:cond-mat/0403409), while its gaps are usually too narrow, and its spin splittings have had only one test against measurement (Sakano et al., arXiv:1205.3005)."}, "notes": ["The bands, and so the gap, were made self-consistent with spin–orbit coupling, with no atom moved.", "The crystal has an inversion, which with time reversal keeps every level twofold, so no band's spins are split.", "The remaining notes are on the crystal's structure and ground state.", "The gap of a halide in r²SCAN+rVV10 is typically 25 to 35% too narrow, by our tests."], "structure": {"cell": {"a": 7.333, "b": 6.976, "c": 8.512, "beta": 101.67}, "sites": [["Rb", "2e", 0.1462, 0.25, 0.0742], ["Na", "2e", 0.38, 0.25, 0.7095], ["Sr", "2e", 0.8169, 0.25, 0.5428], ["Cl", "2e", 0.4211, 0.25, 0.412], ["Cl", "2e", 0.7238, 0.25, 0.8588], ["Cl", "4f", 0.1112, -0.0015, 0.7142]], "relaxed_in": "r²SCAN+rVV10", "starting_structure": "a calculated one from the Alexandria database"}, "values": {"r²SCAN_gap_without_the_coupling_eV": 5.42, "r²SCAN_gap_with_the_coupling_eV": 5.42, "valence_top_at": "Γ", "conduction_bottom_at": "Γ", "valence_spin_splitting_meV": 0, "valence_spin_splitting_coefficient_α_eV_Å": 0, "conduction_spin_splitting_meV": 0, "conduction_spin_splitting_coefficient_α_eV_Å": 0}, "ground_state": {"method": "r²SCAN+rVV10", "program": "dft", "energy_above_hull_meV_per_atom": 100, "magnetic_order": "none"}, "notes_on_the_results": {"notes": ["Without the coupling, neither edge is a threefold level that lies clear of the other bands, so no split-off energy is given."]}, "run_times": {"this_property": ["r²SCAN single point, 2 runs (14 atoms): 10 s (24 k-points) and 27 s (90 k-points) on 4 vCPUs (Intel Xeon).", "r²SCAN single point with band energies (14 atoms, 24 k-points, bands at 73 k-points): 7 s on 16 vCPUs (AMD EPYC).", "r²SCAN single point with band energies (14 atoms, 24 k-points, bands at 5 k-points): 13 s on 4 vCPUs (Intel Xeon).", "r²SCAN+SOC single point with band energies (14 atoms, 24 k-points, with a search for the band edges over many further k-points): 12 s on 16 vCPUs (Intel Xeon).", "Together these used 8.4 vCPU-minutes."]}}